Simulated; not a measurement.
{"step": "Ni(CH2CCH2)* → Ni* + CH2CCH2*", "face": "δ-Ni₂Si(100)", "about": "Part of a network of reactions for the thermal atomic layer deposition of Ni2Si on itself. The slab was cut from the crystal at rev-vdW-DF2's lattice (a = 5.016, b = 3.715, c = 7.040 Å), and is 6.9 Å thick, with its lowest 44% of atoms held and Ni outermost. In rev-vdW-DF2 it had the lowest surface energy, by only 1 to 3%, of 57 endings of 9 low-index faces that aren't polar, each in its smallest cell, at chemical potentials midway between those of the film's equilibria with its two neighbouring solids. In rev-vdW-DF2's tests of this slab with Cl, CO and an adatom, a finer k-mesh than the energies' moved an energy of adsorption by up to 0.007 eV (0.5%), a wider cell (where the site was the same) by 0.009 eV (0.7%), and more held layers by 0.07 eV (5.0%), where the percentages are of those energies' mean size. The film is taken to be this form of the crystal, though it may grow in another, or be amorphous.", "method": "Plane-wave PAW DFT in our DFT code. rev-vdW-DF2 made the structures and vibrations, from starts that learned potentials proposed, and r²SCAN+rVV10, optB88-vdW and RPBE are single points on those structures. optB88-vdW is close kin to rev-vdW-DF2, so their agreement shows little, and RPBE has no dispersion, so it binds large fragments too weakly. A star marks what is adsorbed. Each fragment is alone in its cell on a clean face, where a film that grows is crowded and rough. Energies are electronic, with no zero-point energy unless they say so. The slab is Ni48Si24, with its lowest 32 atoms held, in a cell of 1.05 nm² by 22.5 Å, with a dipole correction. Its k-mesh is 2×2 shifted for structures and 3×3 for energies, which are extrapolated from a Gaussian smearing of 0.2 eV. Each energy had a search for lower electronic states. rev-vdW-DF2's also tested for a magnet, and the other methods have spin only where it found one. Wavenumbers are with the slab held still, so by the reduced mass the stretch of a bond to one of its atoms is too low, by up to about half where that atom is much the lighter. Reactants and products are each at their lowest found, and apart, from runs that aren't among those timed here. Atoms count as bonded within 1.22 times the sum of their covalent radii plus 0.1 Å, and hollows of different stacking aren't told apart.", "search": "The learned potential PET-MAD began 32 scans, and refined the lowest, which it also tried at 24 other places. Another learned potential climbed from 32 copies of the lowest tops. DFT tried 1 of the lowest paths, and a lower one may exist. Moves between sites and conformers are taken to be faster than the step. One calculator jumped between all these structures, which is the likely cause of any warning on its trajectory's energy.", "known_errors": ["Against 15 barriers of small molecules on Ru, Rh, Ir and NiAl, derived from measurements (three are those of functionals that match molecular beams, one of them RPBE), the mean absolute error was 0.41 eV (46% of the mean size) in rev-vdW-DF2, 0.50 (55%) in r²SCAN+rVV10, 0.35 (39%) in optB88-vdW and 0.16 (18%) in RPBE. On average rev-vdW-DF2 put the 7 from the gas 0.56 eV (77%) too low, the 5 splittings on the surface 0.29 eV (31%) too low and the 3 recombinations 0.28 eV (22%) too high. In rev-vdW-DF2, 29 differences between them of over 0.2 eV (0.87 on average) were 58% off, and 86% had the right sign. So rev-vdW-DF2 missed our pass mark (0.2 eV and 25%, with differences under 50% off and 85% right in sign). RPBE met it. Trends between faces are barely tested. No measured case had a halogen, a precursor or a large ligand, or was on Mo or a silicide.", "In all 26 whole reactions that were checked against tabulated enthalpies (of metal halides, carbonyls and RuO₄), all four methods put the way from the gaseous precursor to the film too far uphill, by a mean 1.6 to 1.9 eV a molecule (47% to 57% of the mean size). Their spread doesn't show this error, and how it's shared among the steps is unknown.", "A random 162 steps were searched again on PET-MAD alone, about three times as hard and from another seed. In rev-vdW-DF2 its top was over 0.1 eV lower (about 14% of a typical barrier) in 24, and that much higher in 11. Only 10 of the lower ones were converged saddles that lead to the products, and those were at most 0.5 eV lower.", "As a test of the program alone, VASP made r²SCAN+rVV10 single points on the same structures for 1099 steps of smaller fragments without spin. Its barriers differed from our DFT code's by a mean 0.004 eV (0.6% of their mean size), and by at most 0.03."], "outcome": "The top is a saddle that was converged on DFT's forces, with a negative curvature along its mode. DFT relaxations from its two sides gave the structures before and after it. Those could stop at 0.05 eV/Å, so either may be a shelf and no true minimum.", "top_above_the_reactants_eV": {"rev-vdW-DF2": 0.4, "r²SCAN+rVV10": 0.52, "optB88-vdW": 0.36, "RPBE": 0.39, "range": "0.16 eV, 38% of their mean size (0.16 eV without RPBE)"}, "reaction_energy_eV": {"rev-vdW-DF2": 0.11, "r²SCAN+rVV10": 0.27, "optB88-vdW": 0.02, "RPBE": 0.02, "range": "0.25 eV, 238% of their mean size (0.25 eV without RPBE)", "signs": "too near zero to tell"}, "rates": {"about": "By transition-state theory, at kT/h over the highest in free energy of the top and the two sides, with no tunnelling, diffusion or count of equivalent paths. Where two fragments meet, a constant is per site, and is to be multiplied by both coverages. The adsorbate's atoms vibrate harmonically on a rigid slab, with imaginary modes and those under 50 cm⁻¹ raised to that, which understates the entropy of what is loosely bound.", "°C": [200, 300, 400], "forward": {"rev-vdW-DF2_zero_point_change_to_the_top_eV": -0.03, "rev-vdW-DF2_prefactor_over_the_top_at_300_°C_per_s": "5.0e+12", "log10_rate_constant_per_s": {"rev-vdW-DF2": [8.7, 9.4, 9.9], "r²SCAN+rVV10": [7.4, 8.3, 9.0], "optB88-vdW": [9.2, 9.8, 10.3], "RPBE": [8.8, 9.5, 10.0], "range": [1.8, 1.5, 1.3], "range_without_RPBE": [1.8, 1.5, 1.3]}}, "backward": {"rev-vdW-DF2_zero_point_change_to_the_top_eV": -0.05, "rev-vdW-DF2_prefactor_over_the_top_at_300_°C_per_s": "3.7e+12", "log10_rate_constant_per_s": {"rev-vdW-DF2": [10.0, 10.5, 10.8], "r²SCAN+rVV10": [10.4, 10.8, 11.1], "optB88-vdW": [9.5, 10.0, 10.4], "RPBE": [9.1, 9.7, 10.1], "range": [1.3, 1.1, 1.0], "range_without_RPBE": [0.9, 0.8, 0.7]}}}, "in_rev-vdW-DF2": {"apart": {"Ni(CH2CCH2)*": "Ni to 4 Ni and 2 Si; C to 1 Ni (×3); H to 1 Ni", "Ni*": "Ni to 4 Ni and 3 Si", "CH2CCH2*": "C to 1 Ni (×2); C to 2 Ni"}, "along_the_path": {"before": {"eV_against_the_top_on_the_structures_mesh": -0.08, "parting_Ni1–C6_Å": 2.06, "bonded": "Ni to 2 Ni and 2 Si; C to 1 Ni (×2); C to 2 Ni"}, "top": {"eV_against_the_top_on_the_structures_mesh": 0.0, "parting_Ni1–C6_Å": 2.54, "bonded": "Ni to 4 Ni and 3 Si; C to 1 Ni (×2); C to 2 Ni"}, "after": {"eV_against_the_top_on_the_structures_mesh": -0.1, "parting_Ni1–C6_Å": 3.35, "bonded": "Ni to 3 Ni and 3 Si; C to 1 Ni (×2); C to 2 Ni"}}, "at_the_top": {"bonds_to_the_slab_Å": {"Ni1–Si(s)": [2.26, 2.29, 2.76], "Ni1–Ni(s)": [2.37, 2.58, 2.62, 2.68], "C2–Ni(s)": [2.1], "C5–Ni(s)": [1.95, 2.09], "C6–Ni(s)": [2.05]}, "own_bonds_Å": {"C2–H3": 1.09, "C2–H4": 1.1, "C2–C5": 1.38, "C5–C6": 1.41, "Ni1–H7": 1.79, "C6–H7": 1.14, "C6–H8": 1.1}, "bader_charge_e": -0.43, "bader_charges_e": {"Ni1": -0.08, "C2": -0.08, "H3": 0.05, "H4": 0.05, "C5": -0.28, "C6": -0.13, "H7": -0.03, "H8": 0.07}, "work_function_eV": {"clean": 4.95, "with_it": 4.48}, "d_band_centre_of_the_bonded_atoms_when_clean_eV": -1.59, "largest_move_of_a_slab_atom_Å": 0.5, "wavenumbers_cm-1": "89i 106 164 186 197 206 241 312 338 435 634 690 840 880 931 956 1011 1356 1399 1535 2509 2978 3014 3059", "structure_Å": "Ni1 0.00 0.00 0.34; C2 2.05 3.57 1.88; H3 2.79 4.34 1.63; H4 1.47 3.75 2.80; C5 2.15 2.28 1.39; C6 1.88 0.95 1.76; H7 0.80 0.59 1.82; H8 2.45 0.48 2.57; Ni(s) -0.36 -0.31 -1.98; Ni(s) 1.30 1.49 -1.47; Si(s) -1.88 -1.92 -0.29; Si(s) 1.89 -0.70 -0.68; Si(s) -0.84 1.92 -0.58; Ni(s) 0.29 -2.36 -0.67; Ni(s) -2.41 0.24 -0.65; Ni(s) 0.94 3.41 0.11; Ni(s) 3.13 1.15 0.15"}}, "run_times": ["a search for a fragment's poses with the learned potential PET-MAD (80 atoms): 465 s on 16 vCPUs (AMD EPYC).", "a search for a step's saddles with the learned potential PET-MAD (80 atoms): 698 s on 16 vCPUs (Intel Xeon).", "rev-vdW-DF2 search for a saddle and its ends in our DFT code, with the learned potential PET-MAD choosing the steps (80 atoms): 610 s on 16 vCPUs (Intel Xeon).", "rev-vdW-DF2 relaxation of a slab in our DFT code (72 atoms): 23 s on 16 vCPUs (AMD EPYC).", "rev-vdW-DF2 single point on a slab in our DFT code, with a search for lower electronic states, 3 runs (72 to 80 atoms): 21 to 331 s each on 16 vCPUs (AMD EPYC).", "r²SCAN+rVV10 single point on a slab in our DFT code, with a search for lower electronic states, 2 runs (72 to 80 atoms): 89 to 265 s each on 16 vCPUs (AMD EPYC, Intel Xeon).", "optB88-vdW single point on a slab in our DFT code, with a search for lower electronic states, 2 runs (72 to 80 atoms): 32 to 38 s each on 16 vCPUs (AMD EPYC).", "RPBE single point on a slab in our DFT code, with a search for lower electronic states, 2 runs (72 to 80 atoms): 26 to 47 s each on 16 vCPUs (AMD EPYC).", "searches for saddles and their ends with a learned potential, and not DFT (80 atoms): 32 s on one shared H100.", "rev-vdW-DF2 force constants of an adsorbate by finite differences in our DFT code, 2 runs (80 atoms): 348 to 490 s each on 16 vCPUs (AMD EPYC)."]}